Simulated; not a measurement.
{"material": "amorphous Ba₀.₆Ti₀.₄O₁.₂N₀.₁₃ on GaN", "family": "amorphous insulators on GaN and silicon carbide", "design": {"channel": "GaN", "host": "Ba", "guest": "Ti", "share": 0.4, "nitrogen": 0.1}, "what": "one cell of amorphous Ba₀.₆Ti₀.₄O₁.₂N₀.₁₃", "formula": "Ba25Ti17N6O50", "method": "Quenched from the melt with the learned potential PET-MAD, which also gave the vibrations, and relaxed with its cell in r²SCAN (our DFT code). The gap with vibrations is from one snapshot, so its difference from the gap at rest is noisy. A gap is at Γ. It passes over one filled level for every 20 anions, and up to as many empty ones that are spread over fewer than ten atoms. The optical permittivity is from r²SCAN in VASP.", "check_against_measurements": {"summary": "Barriers for holes were compared with 18 photoemission values from three groups, mostly of simple oxides on GaN. A change of insulator within one group's values was 0.63 eV off, against 1.03 eV for predicting no change, but among the metal oxides alone it was hardly better than predicting no change. Barriers for electrons failed the same check (1.6 eV off, no better than no change), and oxynitrides, the interface's own dipole and the other properties are unchecked.", "properties": {"barrier for holes": {"bar": "missed, with an error in a change of 0.63 eV, where 0.5 was allowed and predicting no change gives 1.03", "least_change_taken_as_resolved": "0.65 eV"}}, "failed": {"barrier for electrons": "an error in a change of 1.63 eV, against a bar of 0.50 and 1.60 for predicting no change"}}, "known_limit": "Against 12 measured cases on GaN and SiC, ten of this method's conduction edges were within about 0.8 eV, as often high as low. MgO's was about 3 eV too low, and that of an oxide of Al and Ti 1.5 eV too high. So a change in the barrier for electrons between insulators was no better than predicting none.", "caveats": ["By our own rule, a cell is partly crystallised if its cations' strongest Bragg peak is over half a perfect crystal's. Glassy ones have 0.15 to 0.4 of it, and some lie between.", "The hybrid's gaps of these glasses can miss those of real films by about 2 eV either way. Silica's is 9.9 eV against a measured 8.9 (Afanas'ev and Stesmans, 2000), and MgO's barriers on GaN are 2.3 eV for holes and 0.1 for electrons, against a measured 1.2 and 2.8 (Supardan and colleagues, 2019)."], "quench_ps": 14.4, "partly_crystallised": false, "density_g_cm3": 4.624, "optical_permittivity_zz": 3.668, "gap_ev": {"r2scan": 3.061, "hse06": 4.025, "dielectric_dependent_pbe0": 4.965, "dielectric_dependent_pbe0_with_vibrations": 4.931}, "cations": {"Ba": {"anions_around": 5.96, "median_bond_angstrom": 2.757}, "Ti": {"anions_around": 4.235, "median_bond_angstrom": 1.848}}, "largest_force_left_ev_angstrom": 0.036, "structure_from_learned_potential": {"lattice_angstrom": [[12.325, 0.0, 0.0], [0.0, 12.325, 0.0], [0.0, 0.0, 12.325]], "sites_fractional": [["O", 0.0161, 0.772, 0.5381], ["O", 0.9944, 0.5756, 0.6644], ["O", 0.7051, 0.3446, 0.0686], ["O", 0.8381, 0.1125, 0.4972], ["Ba", 0.2616, 0.4269, 0.4313], ["Ti", 0.5777, 0.352, 0.1603], ["O", 0.1291, 0.1746, 0.6747], ["Ba", 0.6027, 0.6048, 0.0411], ["Ba", 0.3664, 0.1001, 0.3198], ["O", 0.4629, 0.1754, 0.7397], ["O", 0.849, 0.8955, 0.2468], ["Ba", 0.4447, 0.9882, 0.6306], ["O", 0.6746, 0.1961, 0.8422], ["O", 0.2515, 0.9965, 0.5328], ["O", 0.3814, 0.5855, 0.0411], ["Ba", 0.8157, 0.687, 0.5691], ["Ti", 0.0952, 0.6819, 0.6221], ["O", 0.3303, 0.5687, 0.2901], ["Ba", 0.2955, 0.8053, 0.4562], ["Ti", 0.8419, 0.2675, 0.0976], ["O", 0.3793, 0.8357, 0.7788], ["O", 0.9847, 0.3309, 0.0523], ["Ba", 0.0667, 0.2619, 0.273], ["N", 0.6355, 0.7795, 0.311], ["Ti", 0.2041, 0.8456, 0.1888], ["Ba", 0.9789, 0.9453, 0.4184], ["Ti", 0.4601, 0.8924, 0.8858], ["O", 0.8573, 0.5691, 0.8604], ["Ba", 0.9685, 0.2871, 0.5656], ["O", 0.3323, 0.8486, 0.2566], ["O", 0.987, 0.5415, 0.1528], ["Ti", 0.1942, 0.1331, 0.5468], ["Ti", 0.3101, 0.3148, 0.1244], ["Ba", 0.8089, 0.4817, 0.2742], ["Ba", 0.9299, 0.7034, 0.008], ["Ti", 0.7727, 0.0156, 0.5845], ["Ti", 0.3941, 0.4658, 0.9278], ["N", 0.8477, 0.2587, 0.2403], ["Ba", 0.6645, 0.2308, 0.4379], ["O", 0.5026, 0.7925, 0.518], ["O", 0.1778, 0.8748, 0.0398], ["Ti", 0.7794, 0.7641, 0.2658], ["Ba", 0.3784, 0.3482, 0.6835], ["Ba", 0.2429, 0.7128, 0.9104], ["Ba", 0.5232, 0.6004, 0.3736], ["O", 0.0862, 0.1423, 0.4468], ["O", 0.201, 0.6317, 0.5312], ["O", 0.6029, 0.4838, 0.2214], ["O", 0.6421, 0.0836, 0.614], ["O", 0.0581, 0.4084, 0.4099], ["O", 0.5327, 0.4799, 0.8832], ["N", 0.5488, 0.9977, 0.3878], ["O", 0.6766, 0.5636, 0.6739], ["O", 0.6968, 0.4607, 0.4563], ["O", 0.3361, 0.5477, 0.8191], ["Ba", 0.7441, 0.9997, 0.9032], ["Ba", 0.5104, 0.866, 0.153], ["O", 0.3024, 0.2289, 0.5154], ["O", 0.103, 0.8337, 0.2922], ["Ti", 0.606, 0.19, 0.7158], ["O", 0.772, 0.6859, 0.1392], ["N", 0.2033, 0.436, 0.1119], ["O", 0.1304, 0.7557, 0.7415], ["O", 0.9554, 0.3739, 0.7753], ["Ti", 0.0597, 0.4603, 0.0609], ["Ti", 0.2362, 0.0288, 0.0358], ["O", 0.4802, 0.4995, 0.561], ["O", 0.3699, 0.9756, 0.9811], ["Ti", 0.6236, 0.4611, 0.5842], ["O", 0.2945, 0.2884, 0.2665], ["O", 0.856, 0.6756, 0.3609], ["O", 0.7454, 0.8872, 0.5097], ["O", 0.5519, 0.9761, 0.8151], ["O", 0.9257, 0.8896, 0.9372], ["O", 0.839, 0.1288, 0.0495], ["O", 0.2863, 0.179, 0.0604], ["Ba", 0.7091, 0.0653, 0.223], ["Ba", 0.4866, 0.6557, 0.7218], ["O", 0.8557, 0.9868, 0.6977], ["O", 0.3292, 0.3386, 0.8873], ["Ti", 0.2843, 0.5681, 0.1525], ["N", 0.4462, 0.3635, 0.0833], ["Ba", 0.4879, 0.1631, 0.962], ["O", 0.2002, 0.0153, 0.1829], ["Ba", 0.9812, 0.9874, 0.0991], ["Ba", 0.1323, 0.2606, 0.8754], ["Ti", 0.9756, 0.5136, 0.8017], ["Ba", 0.7254, 0.4002, 0.8436], ["N", 0.6263, 0.3224, 0.6459], ["O", 0.1949, 0.6849, 0.1446], ["O", 0.1283, 0.0674, 0.9457], ["O", 0.524, 0.7773, 0.9514], ["Ba", 0.0449, 0.9468, 0.7805], ["O", 0.602, 0.0172, 0.066], ["O", 0.0711, 0.5295, 0.9235], ["Ti", 0.6043, 0.8705, 0.4327], ["Ba", 0.0617, 0.6274, 0.3402], ["O", 0.5674, 0.24, 0.2533]]}, "structure_after_r2scan": {"lattice_angstrom": [[12.31, -0.162, 0.094], [-0.162, 12.061, -0.083], [0.094, -0.083, 12.415]], "sites_fractional": [["O", 0.0236, 0.7786, 0.5671], ["O", 0.9831, 0.5517, 0.6339], ["O", 0.7075, 0.3609, 0.0711], ["O", 0.8451, 0.1146, 0.5005], ["Ba", 0.2747, 0.4146, 0.4284], ["Ti", 0.5763, 0.3556, 0.1605], ["O", 0.1571, 0.2286, 0.6623], ["Ba", 0.6132, 0.6041, 0.0351], ["Ba", 0.3842, 0.1033, 0.3048], ["O", 0.4687, 0.1905, 0.731], ["O", 0.8604, 0.9025, 0.2407], ["Ba", 0.4386, 0.9997, 0.6255], ["O", 0.6749, 0.2043, 0.8415], ["O", 0.2218, 0.9892, 0.574], ["O", 0.3897, 0.5879, 0.0465], ["Ba", 0.8139, 0.6836, 0.5655], ["Ti", 0.0884, 0.661, 0.6219], ["O", 0.3322, 0.5681, 0.2945], ["Ba", 0.2839, 0.8115, 0.4609], ["Ti", 0.837, 0.2728, 0.0949], ["O", 0.3647, 0.8289, 0.7718], ["O", 0.9869, 0.3226, 0.051], ["Ba", 0.0616, 0.2511, 0.2766], ["N", 0.6392, 0.7955, 0.3037], ["Ti", 0.1983, 0.8547, 0.1982], ["Ba", 0.9825, 0.9442, 0.4246], ["Ti", 0.4487, 0.8863, 0.8765], ["O", 0.8706, 0.5903, 0.8526], ["Ba", 0.9776, 0.315, 0.5739], ["O", 0.331, 0.8711, 0.2558], ["O", 0.9854, 0.5363, 0.16], ["Ti", 0.1977, 0.1352, 0.5488], ["Ti", 0.3053, 0.309, 0.1207], ["Ba", 0.8013, 0.4874, 0.2707], ["Ba", 0.9448, 0.7112, 0.0182], ["Ti", 0.7792, 0.0162, 0.5874], ["Ti", 0.3981, 0.4601, 0.9343], ["N", 0.8425, 0.2587, 0.2363], ["Ba", 0.6732, 0.2207, 0.4359], ["O", 0.4989, 0.8004, 0.5093], ["O", 0.1571, 0.8668, 0.0451], ["Ti", 0.785, 0.7712, 0.2636], ["Ba", 0.3568, 0.3467, 0.688], ["Ba", 0.2403, 0.7013, 0.9207], ["Ba", 0.524, 0.6082, 0.38], ["O", 0.0909, 0.1412, 0.4509], ["O", 0.2025, 0.626, 0.5347], ["O", 0.5949, 0.4919, 0.2212], ["O", 0.6489, 0.0787, 0.6245], ["O", 0.0707, 0.4075, 0.4067], ["O", 0.5357, 0.4731, 0.8856], ["N", 0.5614, 0.0164, 0.3983], ["O", 0.6725, 0.5669, 0.6797], ["O", 0.6989, 0.4922, 0.4589], ["O", 0.3364, 0.5397, 0.8272], ["Ba", 0.7348, 0.9979, 0.8937], ["Ba", 0.5005, 0.8476, 0.1392], ["O", 0.3247, 0.1977, 0.4998], ["O", 0.117, 0.8265, 0.316], ["Ti", 0.6142, 0.1989, 0.7128], ["O", 0.7782, 0.6846, 0.141], ["N", 0.2055, 0.4356, 0.1113], ["O", 0.0941, 0.6799, 0.7698], ["O", 0.9696, 0.3905, 0.7841], ["Ti", 0.0601, 0.4576, 0.0657], ["Ti", 0.2257, 0.0175, 0.0293], ["O", 0.4801, 0.4868, 0.5639], ["O", 0.3575, 0.9584, 0.9799], ["Ti", 0.6267, 0.463, 0.5841], ["O", 0.2884, 0.2841, 0.2616], ["O", 0.8613, 0.6869, 0.3593], ["O", 0.7472, 0.8867, 0.5095], ["O", 0.5357, 0.983, 0.8114], ["O", 0.9153, 0.892, 0.9317], ["O", 0.82, 0.1338, 0.0411], ["O", 0.2826, 0.1678, 0.0597], ["Ba", 0.7034, 0.0595, 0.216], ["Ba", 0.4826, 0.6517, 0.7245], ["O", 0.8626, 0.9855, 0.6979], ["O", 0.3291, 0.3291, 0.8948], ["Ti", 0.289, 0.5684, 0.1568], ["N", 0.4451, 0.3589, 0.084], ["Ba", 0.4815, 0.1616, 0.9514], ["O", 0.1793, 0.0148, 0.1806], ["Ba", 0.9717, 0.0046, 0.086], ["Ba", 0.1256, 0.2628, 0.8748], ["Ti", 0.9915, 0.5377, 0.8], ["Ba", 0.7401, 0.411, 0.8357], ["N", 0.6613, 0.3241, 0.6375], ["O", 0.2014, 0.6861, 0.152], ["O", 0.1298, 0.0577, 0.9306], ["O", 0.5222, 0.7706, 0.9293], ["Ba", 0.0401, 0.9174, 0.7733], ["O", 0.5871, 0.0085, 0.0642], ["O", 0.0701, 0.5348, 0.938], ["Ti", 0.6069, 0.8807, 0.4318], ["Ba", 0.0657, 0.6144, 0.3404], ["O", 0.5662, 0.243, 0.2534]]}, "run_times": ["r²SCAN and HSE06 on the channel's crystal in our DFT code (4 atoms): 11 s on 16 vCPUs (Intel Xeon).", "melt, quench and vibrations of the glass with PET-MAD, 6 runs (98 atoms): 744 to 1,005 s each on 4 vCPUs (Intel Xeon).", "r²SCAN relaxation of the glass in our DFT code, 6 runs (98 atoms): 299 to 1,301 s each on 16 vCPUs (AMD EPYC, Intel Xeon).", "levels of the glass in our DFT code, once with HSE06 and twice with dielectric-dependent PBE0, 6 runs (98 atoms): 352 to 414 s each on 16 vCPUs (AMD EPYC).", "melt and quench of the insulator on the channel with PET-MAD, 10 runs (277 atoms): 538 to 1,816 s each on 16 vCPUs (AMD EPYC, Intel Xeon).", "r²SCAN relaxation of the stack in our DFT code, 10 runs (367 atoms): 672 to 2,663 s each on 16 vCPUs (AMD EPYC, Intel Xeon)."]}